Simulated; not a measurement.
{"formula": "Al8Ta6O27F", "space_group": "P1", "property": "effective masses", "method": {"name": "r²SCAN without spin–orbit coupling or phonons, as the bare bands' conductivity masses, averaged over each edge's carriers at 300 K", "program": "The DFT code and BoltzTraP2 26.3.1"}, "notes": ["A carrier's mass is the harmonic mean over directions.", "The distance to the next band is the least at one k-point, among the states within 0.1 eV of the edge.", "A density-of-states mass is that of one band with both spins which would hold as many carriers.", "The moments are held in their order, which a real crystal may have lost at 300 K. Another order, even of nearly the same energy, can halve or double a heavy mass.", "The calculated cell is nearly 2 copies of a smaller one. That folds the bands, so the next band can be the same one, brought from another wavevector.", "The remaining notes are on the crystal's structure and ground state.", "Where the moments lie on non-metals, the gap in r²SCAN can be far narrower than a hybrid functional's.", "r²SCAN can choose the wrong magnetic order, or give one to a crystal that really has none."], "caution": "Some of these results are doubtful; see the notes after them.", "structure": {"cell": {"a": 7.374, "b": 8.656, "c": 8.656, "alpha": 95.08, "beta": 115.21, "gamma": 115.21}, "sites": [["Al", "1a", 0, 0, 0], ["Al", "1a", 0.0468, 0.7689, 0.2303], ["Al", "1a", 0.182, 0.3651, 0.6435], ["Al", "1a", 0.4084, 0.7098, 0.2899], ["Al", "1a", 0.5037, 0.504, 0.5036], ["Al", "1a", 0.5516, 0.2736, 0.7345], ["Al", "1a", 0.677, 0.8607, 0.138], ["Al", "1a", 0.9079, 0.2102, 0.7894], ["Ta", "1a", 0.0678, 0.6542, 0.8416], ["Ta", "1a", 0.4056, 0.8163, 0.6786], ["Ta", "1a", 0.4929, 0.403, 0.0921], ["Ta", "1a", 0.5691, 0.153, 0.3421], ["Ta", "1a", 0.9071, 0.3163, 0.1797], ["Ta", "1a", 0.9938, 0.9048, 0.591], ["O", "1a", 0.0013, 0.1265, 0.6427], ["O", "1a", 0.046, 0.8789, 0.8419], ["O", "1a", 0.0612, 0.6969, 0.6089], ["O", "1a", 0.0877, 0.4394, 0.7832], ["O", "1a", 0.1432, 0.682, 0.0853], ["O", "1a", 0.1609, 0.227, 0.9936], ["O", "1a", 0.2359, 0.4744, 0.2947], ["O", "1a", 0.2323, 0.0089, 0.213], ["O", "1a", 0.3071, 0.796, 0.4244], ["O", "1a", 0.3428, 0.0308, 0.6919], ["O", "1a", 0.3835, 0.5829, 0.6375], ["O", "1a", 0.4175, 0.805, 0.915], ["O", "1a", 0.4421, 0.3715, 0.849], ["O", "1a", 0.4993, 0.6239, 0.1435], ["O", "1a", 0.5448, 0.3782, 0.3442], ["O", "1a", 0.562, 0.1966, 0.1105], ["O", "1a", 0.5886, 0.9383, 0.2827], ["O", "1a", 0.6415, 0.1837, 0.5856], ["O", "1a", 0.662, 0.7286, 0.4945], ["O", "1a", 0.729, 0.5065, 0.7135], ["O", "1a", 0.7337, 0.9756, 0.7918], ["O", "1a", 0.8092, 0.2973, 0.9259], ["O", "1a", 0.8175, 0.7858, 0.032], ["O", "1a", 0.8418, 0.5275, 0.1931], ["O", "1a", 0.8813, 0.0831, 0.1383], ["O", "1a", 0.9221, 0.3059, 0.4175], ["O", "1a", 0.9448, 0.871, 0.3504], ["F", "1a", 0.3075, 0.2763, 0.5227]], "relaxed_in": "r²SCAN", "starting_structure": "a calculated one from the Alexandria database"}, "values": {"electron_mass_mₑ": 10, "electron_masses_by_direction_mₑ": {"at 14° from [111]": 7.4, "at 8° from [01−1]": 9.8, "at 13° from a": 16}, "electron_density_of_states_mass_mₑ": 5.4, "effective_density_of_conduction_states_at_300_K_per_cm3": 3.2e+20, "distance_to_the_next_conduction_band_of_its_spin_eV": 4.26, "distance_to_the_conduction_bottom_of_the_other_spin_eV": 4.35, "hole_mass_mₑ": 7.2, "hole_masses_by_direction_mₑ": {"along [111]": 3.2, "at 14° from a": 19, "at 14° from [01−1]": 20}, "hole_density_of_states_mass_mₑ": 8.6, "effective_density_of_valence_states_at_300_K_per_cm3": 6.3e+20, "distance_to_the_next_valence_band_of_its_spin_eV": 0.0, "distance_to_the_valence_top_of_the_other_spin_eV": 0.04}, "ground_state": {"method": "r²SCAN", "program": "dft", "energy_above_hull_meV_per_atom": 41, "magnetic_order": "ferromagnetic", "kind_of_order_is_decided_in_this_method": false}, "notes_on_the_results": {"notes": ["The gap of these bands, 0.24 eV, is well under HSE06's, 1.38, so their edges may be other states than the real ones, or have other shapes.", "The remaining notes are on the crystal's structure and ground state.", "The magnetic order is undecided, since the lowest states are too close to rank with confidence. The spins lie 7.4 Å or more apart and hardly couple, so they would be paramagnetic at all but the lowest temperatures.", "The ground state's band edges weren't searched for again with spin–orbit coupling, so its gap with that may be too wide."], "on_the_method": {"known_error": "We have no test on magnets or on bands as narrow as its electrons' and holes', whose masses depend strongly on the functional, and whose real carriers often hop as small polarons."}}, "run_times": {"this_property": ["r²SCAN single point with band energies, 8 runs (42 atoms, 100 k-points, spin-polarised): from 52 s (bands at 1 k-point) to 4.4 min (bands at 310 k-points) on 16 vCPUs (AMD EPYC), summing to 26 min.", "BoltzTraP2, band interpolation and Boltzmann transport (42 atoms, 19 bands, 614 irreducible k-points): 13 s on 4 vCPUs (AMD EPYC).", "Together these used 6.8 vCPU-hours."]}}